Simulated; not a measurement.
{"formula": "CsSc(SeO3)2", "space_group": "Pnma", "property": "relaxed structure and ground state", "method": {"name": "LAK", "program": "VASP 6.6.1", "in_general": "The crystal is relaxed with density functional theory in VASP, a plane-wave PAW code, using LAK, a meta-GGA functional, with spin. DFT starts from a learned potential's guess (PET-MAD or PET-OMat) where that lies near the starting structure, and from the starting structure too where the guess goes far. A few collinear magnetic orders are tried wherever a moment survives, and the relaxation keeps the starting symmetry unless such an order lowers it. All this is at 0 K, for perfectly ordered crystals, without zero-point energy, spin–orbit coupling, a Hubbard U or long-range dispersion forces. VASP gives the energies, forces and stresses, and our own optimiser moves the atoms and the cell, with the stress corrected for the finite cutoff."}, "structure": {"cell": {"a": 17.614, "b": 5.655, "c": 7.03}, "sites": [["Cs", "4c", 0.1065, 0.25, 0.1314], ["Sc", "4c", 0.3703, 0.25, 0.1501], ["Se", "4c", 0.0309, 0.25, 0.6121], ["Se", "4c", 0.2518, 0.25, 0.5909], ["O", "4c", 0.3167, 0.25, 0.4117], ["O", "4c", 0.4338, 0.25, 0.8854], ["O", "8d", 0.0516, 0.0138, 0.7548], ["O", "8d", 0.1965, 0.0166, 0.5263]], "relaxed_in": "LAK", "starting_structure": "a measured one from the Crystallography Open Database", "before_relaxation": {"space_group": "Pnma", "cell": {"a": 17.48, "b": 5.604, "c": 6.992}, "sites": [["Cs", "4c", 0.1062, 0.25, 0.1306], ["Sc", "4c", 0.3698, 0.25, 0.1471], ["Se", "4c", 0.0311, 0.25, 0.6101], ["Se", "4c", 0.2518, 0.25, 0.5848], ["O", "4c", 0.3151, 0.25, 0.407], ["O", "4c", 0.4344, 0.25, 0.8851], ["O", "8d", 0.0524, 0.0128, 0.7529], ["O", "8d", 0.1965, 0.0184, 0.5241]]}}, "values": {"volume_Å3_per_atom": 17.51, "density_g_per_cm3": 4.1, "formation_energy_eV_per_atom": -1.927, "band_gap_eV": 4.77, "least_direct_gap_eV": 4.8, "magnetic_order": "none"}, "measured": ["Measured at 298 K: a = 17.480 Å, b = 5.604 Å and c = 6.992 Å (Song and Ok, Inorganic Chemistry, 2015; COD 4342921). The relaxed volume is 2.2% larger. In the measured cell, the relaxed fractional coordinates put every atom within 0.05 Å of its measured place."], "notes_on_the_results": {"notes": ["Relaxed CsSc(SeO₃)₂: space group Pnma, 40 atoms in the primitive cell, 17.51 Å³ per atom, 4.10 g/cm³", "Neighbours: Cs has 12 O at 3.12 to 3.86 Å and 4 Se (1 at 3.63, 2 at 3.78 and 1 at 3.89 Å) [3 more Se at 4.12 to 4.13 Å]. Sc has 6 O at 2.07 to 2.17 Å [ScO₆ octahedron, angles 86 to 96°]. Se1 has 3 O at 1.71 Å and 1 Cs at 3.63 Å. Se2 has 3 O at 1.70 Å and 2 Cs at 3.78 Å. O1 and O2 have 1 Se at 1.70 to 1.71 Å, 1 Sc at 2.07 to 2.17 Å (Se–O–Sc 120 to 165°) and 2 Cs at 3.42 to 3.49 Å. O3 has 1 Se at 1.71 Å, 1 Sc at 2.16 Å (Se–O–Sc 118°) and 2 Cs at 3.12 and 3.26 Å. O4 has 1 Se at 1.70 Å, 1 Sc at 2.10 Å (Se–O–Sc 140°) and 2 Cs at 3.46 and 3.86 Å.", "Formation energy: −1.927 eV per atom, from bcc Cs (space group Im-3m), hcp Sc (space group P6_3/mmc, ferromagnetic in LAK, unlike the real metal), trigonal Se (space group P3_121) and O₂ molecules.", "Magnetism: no moments survive from a start with parallel spins.", "Band gap (LAK): 4.77 eV, indirect, from a point near k = (0, 0.23, 0.29) to Γ. The least direct gap is 4.80 eV, at a point near k = (0, 0, 0.26). Here k is in the reciprocal axes of the conventional cell."]}, "run_times": {"this_calculation": ["The learned potential PET-MAD, first guess at the structure, which DFT may not use (40 atoms): 14 s on 4 vCPUs (AMD EPYC).", "VASP, LAK single point (40 atoms, 8 k-points, spin-polarised, light settings): 25 min on 4 vCPUs (AMD EPYC).", "VASP, LAK single point (40 atoms, 40 k-points): 15 min on 16 vCPUs (AMD EPYC).", "The learned potential PET-OMat, finite-difference Hessian to precondition DFT's relaxation (40 atoms): 10 s on 4 vCPUs (Intel Xeon).", "VASP, LAK relaxation (40 atoms, 8 k-points, 7 steps): 32 min on 16 vCPUs (AMD EPYC).", "VASP, LAK single point with band energies (40 atoms, 12 k-points, bands at 112 k-points): 78 min on 16 vCPUs (AMD EPYC).", "Together these used 35 vCPU-hours."]}}